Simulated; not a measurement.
{"step": "RuH(PF2)(PF3)* → RuH(PF2)* + PF3*", "face": "Ru(0001)", "about": "Part of a network of reactions for the thermal atomic layer deposition of Ru on itself. The slab was cut from the crystal at rev-vdW-DF2's lattice (a = 2.711, c = 4.276 Å), and is 6.4 Å thick, with its lowest 50% of atoms held. In rev-vdW-DF2's tests of this slab with Cl, CO and an adatom, a finer k-mesh than the energies' moved an energy of adsorption by up to 0.01 eV (0.5%), a wider cell (where the site was the same) by 0.01 eV (0.6%), and more held layers by 0.07 eV (3.3%), where the percentages are of those energies' mean size.", "method": "Plane-wave PAW DFT in our DFT code. rev-vdW-DF2 made the structures and vibrations, from starts that learned potentials proposed, and r²SCAN+rVV10, optB88-vdW and RPBE are single points on those structures. optB88-vdW is close kin to rev-vdW-DF2, so their agreement shows little, and RPBE has no dispersion, so it binds large fragments too weakly. A star marks what is adsorbed. Each fragment is alone in its cell on a clean face, where a film that grows is crowded and rough. Energies are electronic, with no zero-point energy unless they say so. The slab is Ru64, with its lowest 32 atoms held, in a cell of 1.02 nm² by 22.5 Å, with a dipole correction. Its k-mesh is 2×2 shifted for structures and 3×3 shifted for energies, which are extrapolated from a Gaussian smearing of 0.2 eV. Each energy had a search for lower electronic states. rev-vdW-DF2's also tested for a magnet, and the other methods have spin only where it found one. Wavenumbers are with the slab held still, so by the reduced mass the stretch of a bond to one of its atoms is too low, by up to about half where that atom is much the lighter. Reactants and products are each at their lowest found, and apart, from runs that aren't among those timed here. Atoms count as bonded within 1.22 times the sum of their covalent radii plus 0.1 Å, and hollows of different stacking aren't told apart.", "search": "The learned potential PET-MAD began 18 scans and 40 guesses with the bonds half made, and refined the lowest, which it also tried at 24 other places. Another learned potential climbed from 32 copies of the lowest tops. DFT tried 1 of the lowest paths, and a lower one may exist. Moves between sites and conformers are taken to be faster than the step. One calculator jumped between all these structures, which is the likely cause of any warning on its trajectory's energy.", "known_errors": ["Against 15 barriers of small molecules on Ru, Rh, Ir and NiAl, derived from measurements (three are those of functionals that match molecular beams, one of them RPBE), the mean absolute error was 0.41 eV (46% of the mean size) in rev-vdW-DF2, 0.50 (55%) in r²SCAN+rVV10, 0.35 (39%) in optB88-vdW and 0.16 (18%) in RPBE. On average rev-vdW-DF2 put the 7 from the gas 0.56 eV (77%) too low, the 5 splittings on the surface 0.29 eV (31%) too low and the 3 recombinations 0.28 eV (22%) too high. In rev-vdW-DF2, 29 differences between them of over 0.2 eV (0.87 on average) were 58% off, and 86% had the right sign. So rev-vdW-DF2 missed our pass mark (0.2 eV and 25%, with differences under 50% off and 85% right in sign). RPBE met it. Trends between faces are barely tested. No measured case had a halogen, a precursor or a large ligand, or was on Mo or a silicide.", "In all 26 whole reactions that were checked against tabulated enthalpies (of metal halides, carbonyls and RuO₄), all four methods put the way from the gaseous precursor to the film too far uphill, by a mean 1.6 to 1.9 eV a molecule (47% to 57% of the mean size). Their spread doesn't show this error, and how it's shared among the steps is unknown.", "A random 162 steps were searched again on PET-MAD alone, about three times as hard and from another seed. In rev-vdW-DF2 its top was over 0.1 eV lower (about 14% of a typical barrier) in 24, and that much higher in 11. Only 10 of the lower ones were converged saddles that lead to the products, and those were at most 0.5 eV lower.", "As a test of the program alone, VASP made r²SCAN+rVV10 single points on the same structures for 1099 steps of smaller fragments without spin. Its barriers differed from our DFT code's by a mean 0.004 eV (0.6% of their mean size), and by at most 0.03."], "top_above_the_reactants_eV": {"r²SCAN+rVV10": 0.4, "optB88-vdW": 0.45, "RPBE": 0.72}, "reaction_energy_eV": {"rev-vdW-DF2": -0.18, "r²SCAN+rVV10": -0.24, "optB88-vdW": -0.16, "RPBE": -0.08, "range": "0.16 eV, 97% of their mean size (0.08 eV without RPBE)", "signs": "agree"}, "rates": {"about": "By transition-state theory, at kT/h over the highest in free energy of the top and the two sides, with no tunnelling, diffusion or count of equivalent paths. Where two fragments meet, a constant is per site, and is to be multiplied by both coverages. The adsorbate's atoms vibrate harmonically on a rigid slab, with imaginary modes and those under 50 cm⁻¹ raised to that, which understates the entropy of what is loosely bound.", "°C": [200, 300, 400], "forward": {"rev-vdW-DF2_zero_point_change_to_the_top_eV": -0.04, "rev-vdW-DF2_prefactor_over_the_top_at_300_°C_per_s": "5.4e+12", "log10_rate_constant_per_s": {"rev-vdW-DF2": [8.7, 9.4, 9.9], "r²SCAN+rVV10": [8.9, 9.6, 10.1], "optB88-vdW": [8.3, 9.1, 9.7], "RPBE": [5.4, 6.7, 7.6], "range": [3.5, 2.9, 2.5], "range_without_RPBE": [0.6, 0.5, 0.4]}}, "backward": {"rev-vdW-DF2_zero_point_change_to_the_top_eV": -0.03, "rev-vdW-DF2_prefactor_over_the_top_at_300_°C_per_s": "3.4e+12", "log10_rate_constant_per_s": {"rev-vdW-DF2": [6.4, 7.5, 8.3], "r²SCAN+rVV10": [6.0, 7.2, 8.0], "optB88-vdW": [6.2, 7.4, 8.2], "RPBE": [4.2, 5.7, 6.7], "range": [2.2, 1.8, 1.6], "range_without_RPBE": [0.4, 0.3, 0.3]}}}, "in_rev-vdW-DF2": {"apart": {"RuH(PF2)(PF3)*": "Ru to 3 Ru; P to 2 Ru; H to 1 Ru", "RuH(PF2)*": "Ru to 3 Ru; P to 1 Ru; H to 1 Ru", "PF3*": "P to 1 Ru"}, "along_the_path": {"before": {"eV_against_the_top_on_the_structures_mesh": -0.5, "parting_Ru1–F2_Å": 2.68, "bonded": "Ru to 3 Ru; P to 1 Ru (×2); H to 1 Ru"}, "top": {"eV_against_the_top_on_the_structures_mesh": 0.0, "parting_Ru1–F2_Å": 2.85, "bonded": "Ru to 3 Ru; P to 2 Ru; P to 1 Ru; H to 1 Ru"}, "after": {"eV_against_the_top_on_the_structures_mesh": -0.58, "parting_Ru1–F2_Å": 3.28, "bonded": "Ru to 3 Ru; P to 1 Ru (×2); H to 1 Ru"}}, "at_the_top": {"bonds_to_the_slab_Å": {"Ru1–Ru(s)": [2.43, 2.43, 2.63], "P3–Ru(s)": [2.4, 2.44], "P7–Ru(s)": [2.27], "H9–Ru(s)": [1.76]}, "own_bonds_Å": {"F2–P3": 1.63, "P3–F4": 1.6, "P3–F5": 1.61, "Ru1–P7": 2.29, "F6–P7": 1.61, "P7–F8": 1.61, "Ru1–H9": 1.85}, "bader_charge_e": -0.48, "bader_charges_e": {"Ru1": 0.17, "F2": -0.8, "P3": 2.13, "F4": -0.8, "F5": -0.79, "F6": -0.8, "P7": 1.45, "F8": -0.8, "H9": -0.24}, "work_function_eV": {"clean": 5.3, "with_it": 5.61}, "d_band_centre_of_the_bonded_atoms_when_clean_eV": -1.46, "largest_move_of_a_slab_atom_Å": 0.15, "wavenumbers_cm-1": "87i 37 40 43 63 75 105 140 151 157 171 186 195 221 306 353 374 382 438 468 667 718 736 743 758 1020 1397", "structure_Å": "Ru1 0.00 0.00 1.91; F2 -2.16 1.47 3.05; P3 -2.34 2.75 2.05; F4 -3.66 3.33 2.75; F5 -1.32 3.62 2.95; F6 3.03 0.39 3.12; P7 1.97 1.15 2.17; F8 1.84 2.45 3.12; H9 -1.54 -1.01 1.78; Ru(s) -0.11 1.60 0.09; Ru(s) 1.33 -0.90 0.09; Ru(s) -1.58 -0.90 0.02; Ru(s) -1.46 3.85 0.05; Ru(s) -2.86 1.52 0.06; Ru(s) 2.63 1.54 0.04"}}, "run_times": ["a search for a fragment's poses with the learned potential PET-MAD (73 atoms): 841 s on 16 vCPUs (Intel Xeon).", "a search for a step's saddles with the learned potential PET-MAD (73 atoms): 1,462 s on 16 vCPUs (AMD EPYC).", "rev-vdW-DF2 search for a saddle and its ends in our DFT code, with the learned potential PET-MAD choosing the steps, 3 runs (73 atoms): 724 to 1,378 s each on 16 vCPUs (Intel Xeon).", "rev-vdW-DF2 relaxation of a slab in our DFT code (64 atoms): 29 s on 16 vCPUs (AMD EPYC).", "rev-vdW-DF2 single point on a slab in our DFT code, with a search for lower electronic states, 3 runs (64 to 73 atoms): 16 to 406 s each on 16 vCPUs (AMD EPYC).", "r²SCAN+rVV10 single point on a slab in our DFT code, with a search for lower electronic states, 2 runs (64 to 73 atoms): 130 to 162 s each on 16 vCPUs (AMD EPYC).", "optB88-vdW single point on a slab in our DFT code, with a search for lower electronic states, 2 runs (64 to 73 atoms): 32 to 80 s each on 16 vCPUs (AMD EPYC, Intel Xeon).", "RPBE single point on a slab in our DFT code, with a search for lower electronic states, 2 runs (64 to 73 atoms): 24 to 47 s each on 16 vCPUs (AMD EPYC).", "searches for saddles and their ends with a learned potential, and not DFT (73 atoms): 36 s on one shared H100.", "rev-vdW-DF2 force constants of an adsorbate by finite differences in our DFT code, 2 runs (73 atoms): 355 to 521 s each on 16 vCPUs (AMD EPYC, Intel Xeon)."]}